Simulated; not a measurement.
{"material": "amorphous Ga₂O₃", "defect": "In in place of Ga", "method": "These results are calculated by density functional theory, in the hybrid HSE06 unless a key names another functional. The film is modelled by 6 periodic cells, with no surface, which were chosen from 8 for a low energy and a wide gap. First the learned potential PET-MAD-S 1.6 quenched them from the melt at about 50 K/ps, with springs to keep hot anions from pairing. r²SCAN then aged each by keeping whichever of over 100 local disturbances lowered it, and r²SCAN+rVV10 relaxed it to zero stress. Plain r²SCAN then relaxed its atoms once more. Each site is a random Ga atom of a cell. The film only relaxes about the defect, and isn't melted or annealed with it, so an impurity that was there during growth may be bonded otherwise. Our plane-wave PAW DFT code relaxed each charge at fixed volume and spin, first in r²SCAN (500 eV) from distorted starts and from the neighbouring charges' structures, and then in HSE06 (450 eV) from the best of those, at the k-point (¼, ¼, ¼), with Γ too for the band edges. Spin–orbit coupling and zero-point motion are left out. Charged cells have Kumagai and Oba's correction, and vertical levels that of Gake et al., both in our own code, with the film's dielectric constants from perturbation theory in r²SCAN, at Γ in one to three of its cells.", "known_error": "In our tests, mostly on vacancies, H and main-group guests in oxides and nitrides, a site's thermodynamic level in HSE06 moved by 0.05 eV in VASP at the same structures (root mean square), by 0.2 in a cell four times as large, and by 0.2 with 60% more starts, which moved a mean of six sites by 0.1. Most hardly moved, and a few by 1 eV or more. Those starts moved HSE06's vertical levels by 0.4 eV, and formation energies in both HSE06 and r²SCAN by 0.2, apart from two sites in Si₃N₄. Where we compared them, HSE06's gaps of such cells lay from about 1.5 eV under measured ones (SiO₂ and AlN) to about 1 over (Nb₂O₅), so whether a level near an edge is in a real film's gap isn't settled.", "check_against_measurements": "In HSE06, eleven vertical levels in amorphous oxides were 0.9 eV from measured absorption, photoemission and detrapping energies (root mean square), which misses our bar of 0.6, though an absorption also has the attraction that these leave out. The error in a change was 1.2 eV, against 2.1 for predicting none. HSE06's thermodynamic levels in two silicate glasses failed against redox potentials in melts: under 80% of pairs were in order, and changes were worse than predicting none. A melt compensates each charge and these cells don't, and the errors follow the defect's charge, by about 1 eV for each unit.", "definitions": "A level is the Fermi level at which two relaxed charges are equal in energy, whatever barrier lies between them. A vertical level keeps the atoms of its first charge, and has no attraction between electron and hole. Each method's edges are its own highest filled and lowest empty levels of the same cell with nothing added. They can be tail states, and they and the film's own traps can lie on the miscoordinated atoms that a fast quench leaves. U is the level at which a charge gains an electron less that at which it loses one. It is given only at sites where every carrier is on or beside the defect, and the spin on the In changes in both steps with no bond between anions made or broken, so its mean needn't be the difference of the mean levels. A carrier counts as spread if under about half of it lies in a sphere of 15 atoms' volume. So small a cell can't hold a shallow, hydrogen-like state. A state with no unpaired electron is spin-restricted. Each method has its own state of each charge, which is the lowest that it found, except that one with a spread carrier has to be 0.7 eV lower to count, and one with a carrier trapped elsewhere 0.5 eV. Charges that weren't tried can be lower, as the film itself can trap further carriers. A bond is any contact within 0.45 Å of the covalent radii's sum that no third atom bridges at over 80°. Formation energies have the Fermi level at the method's own valence edge, and exchange atoms with tetragonal In and α-Ga. They leave out what the glass itself gained, where undoing the defect shows a gain. If the In held all the change, its formal valence would be the charge plus 3. An atom's spin or share is that in its Voronoi cell.", "charges_tried": ["+1", "0", "−1", "−2"], "site": "1 of 6", "place_angstrom": [7.64, 6.76, 4.57], "bonds_of_the_Ga_that_was_there_in_r2scan": "O at 1.83, O at 1.88, O at 1.90, O at 1.92, O at 2.22 Å", "the_host_cells_atoms_by_number_of_bonds_in_r2scan": {"Ga": {"4": 16, "5": 20, "6": 6}, "O": {"2": 1, "3": 50, "4": 12}}, "structure_before_relaxing_made_from_the_r2scan_host": {"lattice_angstrom": [[11.111, 0.098, 0.059], [0.102, 10.433, 0.263], [0.052, 0.265, 10.515]], "positions_angstrom": {"Ga1": [1.2, 8.9, 10.68], "Ga2": [6.72, 6.31, 1.29], "Ga3": [4.69, 10.46, 4.02], "Ga4": [2.4, 1.36, 5.32], "Ga5": [0.75, 6.71, 3.29], "Ga6": [3.93, 7.1, 3.35], "Ga7": [7.87, 10.58, 6.47], "Ga8": [4.87, 10.24, 7.3], "Ga9": [8.64, 5.41, 9.49], "Ga10": [9.61, 8.95, 4.11], "Ga11": [8.02, 1.93, 9.23], "Ga12": [0.39, 2.63, 6.72], "Ga13": [7.77, 4.08, 3.4], "Ga14": [0.97, 6.97, 7.98], "Ga15": [3.79, 9.96, 0.9], "Ga16": [10.51, 0.43, 1.22], "Ga17": [8.23, 3.24, 6.55], "Ga18": [3.12, 8.26, 6.11], "Ga19": [4.16, 3.68, 3.56], "Ga20": [2.59, 4.76, 1.36], "Ga21": [6.22, 7.37, 7.66], "Ga22": [4.3, 7.14, -0.04], "Ga23": [2.93, 4.66, 9.01], "Ga24": [0.08, 9.61, 6.34], "Ga25": [8.02, 1.29, 3.11], "Ga26": [6.53, 9.09, 2.54], "Ga27": [5.93, 2.19, 5.08], "Ga28": [11.17, 5.56, 0.23], "Ga29": [2.01, 1.66, 2.13], "Ga30": [10.14, 5.52, 5.84], "Ga31": [9.03, 7.78, 7.33], "Ga32": [10.0, 10.26, 9.36], "Ga33": [2.04, 0.91, 8.44], "Ga34": [4.84, 1.81, 9.4], "Ga35": [6.63, 9.51, 9.96], "Ga36": [2.34, 5.07, 5.67], "Ga37": [6.11, 4.3, 9.17], "Ga38": [0.19, 2.93, 9.98], "Ga39": [1.76, 9.59, 3.54], "Ga40": [5.45, 4.99, 6.27], "Ga41": [9.3, 7.79, 1.32], "O42": [0.67, 5.65, 4.84], "O43": [8.42, 4.74, 5.06], "O44": [9.87, 1.63, 9.94], "O45": [1.35, 1.06, 3.73], "O46": [4.57, 8.45, 7.22], "O47": [9.44, 6.3, 0.33], "O48": [6.98, 5.29, 10.53], "O49": [6.32, 3.35, 6.48], "O50": [10.19, 9.11, 7.94], "O51": [9.38, 10.47, 2.79], "O52": [3.31, 0.21, 2.27], "O53": [7.96, 6.62, 8.27], "O54": [5.05, 6.97, 1.65], "O55": [0.92, 10.22, 9.39], "O56": [5.86, 0.36, 5.68], "O57": [6.41, 2.52, 10.02], "O58": [6.35, 0.44, 2.95], "O59": [6.27, 6.57, 5.77], "O60": [1.62, 4.32, 10.32], "O61": [8.36, 1.51, 7.41], "O62": [7.78, 8.47, 3.81], "O63": [10.22, 7.58, 2.89], "O64": [8.16, 10.44, 9.82], "O65": [10.25, 4.5, 9.85], "O66": [0.38, 8.89, 4.62], "O67": [3.64, 5.74, 10.38], "O68": [8.52, 2.85, 2.34], "O69": [0.92, 5.52, 1.83], "O70": [4.03, 4.3, 5.38], "O71": [4.33, 3.49, 8.84], "O72": [3.28, 6.74, 5.17], "O73": [3.1, 8.75, 10.64], "O74": [2.18, 5.53, 7.55], "O75": [7.44, 8.9, 7.27], "O76": [5.54, 0.32, 8.58], "O77": [3.28, 0.93, 7.07], "O78": [2.23, 7.81, 2.95], "O79": [1.09, 9.78, 1.73], "O80": [7.93, 3.86, 8.5], "O81": [5.6, 9.77, 0.94], "O82": [10.49, 6.39, 7.51], "O83": [9.42, 10.05, 5.62], "O84": [0.97, 7.19, 9.83], "O85": [3.13, 3.08, 2.04], "O86": [3.21, 1.14, 9.99], "O87": [0.48, 1.89, 1.13], "O88": [9.24, 7.21, 5.5], "O89": [3.11, 9.82, 5.07], "O90": [5.81, 7.92, 9.49], "O91": [5.99, 3.47, 3.66], "O92": [4.11, 1.82, 4.41], "O93": [7.49, 8.07, 1.14], "O94": [7.46, 5.83, 2.9], "O95": [3.5, 5.32, 2.93], "O96": [1.15, 2.55, 8.43], "O97": [0.75, 0.82, 6.42], "O98": [10.28, 9.09, 0.47], "O99": [5.37, 5.64, 8.01], "O100": [1.76, 3.19, 5.65], "O101": [7.83, 1.84, 4.92], "O102": [1.56, 8.43, 7.06], "O103": [5.03, 8.63, 3.61], "O104": [10.06, 3.75, 6.6], "In105": [7.64, 6.76, 4.57]}}, "gap_in_hse06_ev": 3.86, "gap_in_r2scan_ev": 2.68, "levels": [{"charges": "+1/0", "above_valence_edge_in_hse06_ev": 0.33, "below_conduction_edge_in_hse06_ev": 3.53, "above_valence_edge_in_r2scan_ev": 0.01, "notes_on_hse06": ["Here the spin changes on the atoms beside the In, and hardly on the In itself."]}, {"charges": "0/−1", "above_valence_edge_in_hse06_ev": null, "below_conduction_edge_in_hse06_ev": null, "notes_on_hse06": ["Here there is no value, as a carrier is spread over the cell at charge −1."]}, {"charges": "−1/−2", "above_valence_edge_in_hse06_ev": null, "below_conduction_edge_in_hse06_ev": null, "notes_on_hse06": ["Here there is no value, as a carrier is spread over the cell at charge −1 and −2."]}], "vertical_levels": [{"from_charge": "+1", "to_charge": "0", "above_valence_edge_in_hse06_ev": 1.73, "below_conduction_edge_in_hse06_ev": 2.13}], "states_in_hse06": [{"charge": "+1", "unpaired_electrons": 1, "carriers": "on or beside the defect", "lowest_of_the_charges_tried_at_fermi_levels": "below 0.33 eV", "formation_energy_in_r2scan_ev": 1.17, "correction_included_in_hse06_ev": 0.26, "bonds_of_the_added_In": "O at 1.98, O at 2.05, O at 2.06, O at 2.15, O at 2.19 Å", "atoms_with_most_spin": [{"atom": "O62", "spin": 0.84, "from_the_added_atom_angstrom": 2.1, "bonds": "Ga at 2.03, Ga at 2.06, In at 2.15 Å"}], "other_minima": [{"uncorrected_energy_over_this_in_hse06_ev": -0.37, "unpaired_electrons": 1, "carriers": "some trapped elsewhere in the film"}], "unpaired_electrons_tried_in_either_method": [1], "starts": {"HSE06": 3, "r²SCAN": 10}, "largest_force_ev_per_angstrom": 0.042, "relaxed_positions_of_atoms_that_moved_over_0.15_angstrom": {"Ga10": [9.77, 9.04, 4.09], "Ga26": [6.37, 9.08, 2.36], "Ga35": [6.6, 9.57, 9.81], "Ga40": [5.35, 4.93, 6.38], "O59": [6.07, 6.55, 5.88], "O62": [7.81, 8.56, 3.68], "O94": [7.52, 5.74, 2.77]}}, {"charge": "0", "unpaired_electrons": 0, "lowest_of_the_charges_tried_at_fermi_levels": "above 0.33 eV", "formation_energy_in_r2scan_ev": 1.18, "bonds_of_the_added_In": "O at 1.99, O at 2.04, O at 2.07, O at 2.08, O at 2.28 Å", "unpaired_electrons_tried_in_either_method": [0], "starts": {"HSE06": 1, "r²SCAN": 7}, "largest_force_ev_per_angstrom": 0.027, "relaxed_positions_of_atoms_that_moved_over_0.15_angstrom": {"O59": [6.1, 6.56, 5.89], "O62": [7.84, 8.62, 3.72], "O94": [7.5, 5.78, 2.76]}}, {"charge": "−1", "unpaired_electrons": 1, "carriers": "some spread over the cell", "bonds_of_the_added_In": "O at 1.99, O at 2.04, O at 2.08, O at 2.08, O at 2.29 Å", "atoms_with_most_spin": [{"atom": "Ga1", "spin": 0.02, "from_the_added_atom_angstrom": 6.7, "bonds": "O at 1.86, O at 1.90, O at 1.92, O at 1.94, O at 2.03 Å"}], "unpaired_electrons_tried_in_either_method": [1], "starts": {"HSE06": 2, "r²SCAN": 11}, "largest_force_ev_per_angstrom": 0.025, "relaxed_positions_of_atoms_that_moved_over_0.15_angstrom": {"O59": [6.09, 6.56, 5.9], "O62": [7.84, 8.63, 3.73], "O94": [7.51, 5.79, 2.75]}}, {"charge": "−2", "unpaired_electrons": 0, "carriers": "some spread over the cell", "bonds_of_the_added_In": "O at 2.00, O at 2.04, O at 2.08, O at 2.09, O at 2.29 Å", "other_minima": [{"uncorrected_energy_over_this_in_hse06_ev": 0.81, "unpaired_electrons": 2}], "unpaired_electrons_tried_in_either_method": [0, 2], "starts": {"HSE06": 2, "r²SCAN": 20}, "largest_force_ev_per_angstrom": 0.023, "relaxed_positions_of_atoms_that_moved_over_0.15_angstrom": {"O59": [6.09, 6.57, 5.91], "O62": [7.84, 8.64, 3.74], "O94": [7.52, 5.79, 2.74]}}]}